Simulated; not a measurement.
{"formula": "InAlS3", "space_group": "Cmc2_1", "property": "Seebeck coefficient against doping and temperature", "of": {"carriers": "electrons"}, "method": {"name": "Boltzmann equation at a constant relaxation time, on HSE06's bands with spin–orbit coupling, as our own script fitted them to its levels and r²SCAN's", "program": "The DFT code and BoltzTraP2 26.3.1", "known_error": "In our only tests with gaps over 1 eV in r²SCAN, on three oxides and TiCoSb, whose gaps reach 2.2 eV, it fell short of all 14 measured coefficients, typically by a third. Our checks add no k-points between the lines that a note describes, so a value can occasionally be off by several times what they show, above all where many bands cross near an edge, as in a supercell."}, "notes": ["Each mass is that of one parabolic band with as many electrons and the same conductivity or Seebeck coefficient.", "The values without an axis are for grains of all orientations side by side.", "While one sign of carrier conducts, the coefficient depends on how the relaxation time changes with energy, and not on its length. The second set of values has scattering in proportion to the density of states, which in doped crystals missed measurements by more, nearly always falling short, and sometimes had the wrong sign.", "Doping only moves the Fermi level in the static crystal's bands, which is crude at 10²¹ per cm³. Phonon drag and polarons are left out, and whether the crystal can be so doped or so heated isn't calculated.", "The remaining notes are on the crystal's structure and ground state.", "The gap in r²SCAN+rVV10 is typically 20 to 30% too narrow, by our tests."], "structure": {"cell": {"a": 3.763, "b": 19.274, "c": 6.139}, "sites": [["In", "4a", 0, 0.1665, 0], ["Al", "4a", 0, 0.3857, 0.0603], ["S", "4a", 0, 0.065, 0.7016], ["S", "4a", 0, 0.2808, 0.2391], ["S", "4a", 0, 0.3949, 0.6996]], "relaxed_in": "r²SCAN+rVV10", "starting_structure": "a calculated one from the Alexandria database"}, "values": {"net_doping_per_cm3": [1e+18, 1e+19, 1e+20, 1e+21], "seebeck_coefficient_microvolt_per_K": {"300 K": [-356, -172, -57, -57], "600 K": [-467, -276, -138, -101], "900 K": [-577, -383, -222, -133]}, "seebeck_coefficient_with_scattering_by_density_of_states_microvolt_per_K": {"300 K": [-303, -122, -2, 23], "600 K": [-390, -198, -34, 39], "900 K": [-462, -266, -87, 22]}, "seebeck_coefficient_by_axis_microvolt_per_K": {"a": {"300 K": [-359, -175, -63, -59], "600 K": [-475, -285, -147, -105], "900 K": [-588, -394, -232, -140]}, "b": {"300 K": [-355, -170, -53, -29], "600 K": [-459, -267, -120, -59], "900 K": [-548, -353, -184, -80]}, "c": {"300 K": [-353, -168, -53, -72], "600 K": [-465, -274, -143, -121], "900 K": [-586, -393, -237, -153]}}, "conductivity_over_relaxation_time_1e18_per_ohm_m_s": {"300 K": [0.076, 0.73, 5.3, 24], "600 K": [0.061, 0.59, 4.5, 23], "900 K": [0.042, 0.41, 3.5, 21]}, "conductivity_over_relaxation_time_by_axis_1e18_per_ohm_m_s": {"a": {"300 K": [0.092, 0.89, 7.0, 35], "600 K": [0.077, 0.74, 6.0, 32], "900 K": [0.056, 0.55, 4.7, 30]}, "b": {"300 K": [0.068, 0.65, 4.5, 15], "600 K": [0.053, 0.51, 3.7, 13], "900 K": [0.034, 0.33, 2.6, 11]}, "c": {"300 K": [0.067, 0.64, 4.3, 22], "600 K": [0.053, 0.5, 3.7, 22], "900 K": [0.037, 0.36, 3.1, 21]}}, "fermi_level_above_the_conduction_band_bottom_eV": {"300 K": [-0.04, 0.03, 0.18, 0.38], "600 K": [-0.15, -0.02, 0.14, 0.35], "900 K": [-0.3, -0.12, 0.08, 0.32]}, "conductivity_mass_in_electron_masses": {"300 K": [0.37, 0.39, 0.53, 1.2], "600 K": [0.46, 0.48, 0.63, 1.3], "900 K": [0.67, 0.68, 0.81, 1.4]}, "seebeck_mass_in_electron_masses": {"300 K": [0.34, 0.35, 0.42, 1.9], "600 K": [0.41, 0.42, 0.59, 1.8], "900 K": [0.64, 0.65, 0.83, 1.7]}, "highest_power_factor_over_relaxation_time_1e10_W_per_m_K2_s": {"300 K": 7.7, "600 K": 23, "900 K": 37}, "doping_at_that_power_factor_per_cm3": {"300 K": 1e+21, "600 K": 1e+21, "900 K": 1e+21}, "seebeck_coefficient_at_that_power_factor_microvolt_per_K": {"300 K": -57, "600 K": -101, "900 K": -133}, "with_a_coefficient_of_at_least_100_microvolt_per_K": {"highest_power_factor_over_relaxation_time_1e10_W_per_m_K2_s": {"300 K": 2.2}, "doping_at_that_power_factor_per_cm3": {"300 K": 2e+19}, "seebeck_coefficient_at_that_power_factor_microvolt_per_K": {"300 K": -138}}, "gap_of_these_bands_eV": 3.0}, "ground_state": {"method": "r²SCAN+rVV10", "program": "dft", "energy_above_hull_meV_per_atom": 3, "magnetic_order": "none"}, "notes_on_the_results": {"notes": ["The bands are r²SCAN's, corrected by a fit to HSE06's own levels at 44 k-points. Near the edges the fit misses a point that is left out of it by about 7 meV, on average.", "The bands have a gap of 3.00 eV, against a gap of 2.51 eV in r²SCAN with spin–orbit coupling.", "Within 0.3 eV of their bottom, the conduction bands have minima at Γ (one valley) and at a point near k = (0.31, 1, 0) (2 valleys, 0.25 eV higher). Here k is in the reciprocal axes of the conventional cell. Valleys with a barrier of under 15 meV between them count as one. Where two bands cross, the interpolation can make the crossing look like a valley.", "The sums count the calculated bands' states within 1.2 eV of the band edges, with BoltzTraP2's limit on the Fermi function's argument (fd._FD_XMAX) set to 60. For the second set, our script finds the mean squared velocity at each energy in bins of 0.005 meV, on up to eight randomly shifted k-meshes.", "BoltzTraP2 interpolated the bands from 561 k-points that symmetry leaves distinct, and misses further points near the edges by about 2 meV. The crystal's lattice planes lie up to 9.6 Å apart, so each k-point near a band edge was put on a line of 16 across the zone, at right angles to those planes. As a check, the sums were repeated with lines of half as many, and with a Fourier series that is smoother from one line to the next, each time with other random shifts. That changes the given tables of Seebeck coefficients and conductivities by 1% or less, with a coefficient's size taken as at least 86 μV/K and at most 500.", "The highest power factor is sought among the dopings of 10¹⁷ to 10²¹ per cm³ that give the coefficient the carriers' own sign, and leave the Fermi level within 0.5 eV of the gap. At 300, 600 and 900 K it is still rising at one of those limits. At 300 K its coefficient is under 100 μV/K in size, so the carriers' own conduction of heat would leave a poor thermoelectric."]}, "run_times": {"this_property": ["r²SCAN single point, 2 runs (10 atoms): 8 s (40 k-points) and 15 s (200 k-points) on 4 vCPUs (AMD EPYC).", "r²SCAN single point with band energies, 3 runs (10 atoms, 40 k-points): from 8 s (bands at 10 k-points) to 19 s (bands at 63 k-points) on 4 vCPUs (AMD EPYC), summing to 39 s.", "r²SCAN+SOC single point with band energies, 5 runs (10 atoms, 40 k-points): from 12 s (bands at 21 k-points) to 65 s (bands at 130 k-points) on 16 vCPUs (Intel Xeon), summing to 2.2 min.", "r²SCAN+SOC single point with band energies (10 atoms, 40 k-points, bands at 6 k-points): 34 s on 4 vCPUs (Intel Xeon).", "Gaussian-process model of a hybrid's correction to the bands, 3 runs: 1 to 2 s each on 4 vCPUs (AMD EPYC), summing to 4 s.", "HSE06+SOC single point with band energies, 2 runs (10 atoms, 36 k-points, light settings): 3.7 min (bands at 14 k-points) and 4.0 min (bands at 18 k-points) on 16 vCPUs (Intel Xeon).", "r²SCAN+SOC single point with band energies, 2 runs (10 atoms, 40 k-points, bands at 198 k-points): 47 to 86 s each on 16 vCPUs (Intel Xeon).", "BoltzTraP2, band interpolation and Boltzmann transport, 3 runs (10 atoms, 20 bands): from 43 s (391 irreducible k-points) to 49 s (561 irreducible k-points) on 4 vCPUs (AMD EPYC), summing to 2.4 min.", "BoltzTraP2, band interpolation and search for valleys (10 atoms, 20 bands, 171 irreducible k-points): 8 s on 4 vCPUs (AMD EPYC).", "Together these used 3.5 vCPU-hours."]}}